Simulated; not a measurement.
{"formula": "CdO", "space_group": "Fm-3m", "property": "relaxed structure and ground state", "method": {"name": "vdW-DF3-opt2", "program": "VASP 6.6.1", "in_general": "The crystal is relaxed with density functional theory in VASP, a plane-wave PAW code, using vdW-DF3-opt2, a nonlocal van der Waals functional, with spin. DFT starts from a learned potential's guess (PET-MAD or PET-OMat) where that lies near the starting structure, and from the starting structure too where the guess goes far. A few collinear magnetic orders are tried wherever a moment survives, and the relaxation keeps the starting symmetry unless such an order lowers it. All this is at 0 K, for perfectly ordered crystals, without zero-point energy, spin–orbit coupling or a Hubbard U. VASP gives the energies, forces and stresses, and our own optimiser moves the atoms and the cell, with the stress corrected for the finite cutoff."}, "structure": {"cell": {"a": 4.717}, "sites": [["Cd", "4a", 0, 0, 0], ["O", "4b", 0.5, 0.5, 0.5]], "relaxed_in": "vdW-DF3-opt2", "starting_structure": "a measured one from the Crystallography Open Database", "before_relaxation": {"space_group": "Fm-3m", "cell": {"a": 4.696}, "sites": [["Cd", "4a", 0, 0, 0], ["O", "4b", 0.5, 0.5, 0.5]]}}, "values": {"volume_Å3_per_atom": 13.12, "density_g_per_cm3": 8.13, "formation_energy_eV_per_atom": -1.182, "band_gap_eV": 0.0, "magnetic_order": "none"}, "measured": ["Measured at an unlisted temperature: a = 4.696 Å (Zhang, Physics and Chemistry of Minerals, 1999; COD 9006671). The relaxed volume is 1.4% larger."], "notes_on_the_results": {"notes": ["Relaxed CdO: space group Fm-3m, 2 atoms in the primitive cell, 13.12 Å³ per atom, 8.13 g/cm³", "Neighbours: Cd has 6 O at 2.36 Å [CdO₆ octahedron]. O has 6 Cd at 2.36 Å. The shortest Cd–Cd distance is 3.34 Å.", "Formation energy: −1.182 eV per atom, from hcp Cd (space group P6_3/mmc) and O₂ molecules.", "Magnetism: no moments. No lower state came from starting with parallel spins.", "Band gap (vdW-DF3-opt2): none, as the valence and conduction bands overlap, by at least 0.46 eV. The density of states at the Fermi level, averaged over about 0.1 eV, is 0.05 per eV per atom."]}, "run_times": {"this_calculation": ["VASP, vdW-DF3-opt2 single point, 3 runs (2 atoms, light settings): from 10 s (8×8×8 k-mesh) to 21 s (8×8×8 k-mesh, spin-polarised) on 16 vCPUs, summing to 43 s.", "The learned potential PET-OMat, finite-difference Hessian to precondition DFT's relaxation, 2 runs (2 atoms): 6 to 8 s each on 4 vCPUs (AMD EPYC).", "VASP, vdW-DF3-opt2 relaxation, 2 runs (2 atoms, 3 steps): 28 s (16×16×16 k-mesh) and 41 s (12×12×12 k-mesh) on 16 vCPUs (AMD EPYC).", "VASP, vdW-DF3-opt2 single point with band energies (2 atoms, 12×12×12 k-mesh, bands at 534 k-points): 83 s on 16 vCPUs (AMD EPYC).", "Together these used 53 vCPU-minutes."]}}